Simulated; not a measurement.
{"title": "A matched pair for the selective deposition of HfO₂: Hf(MeCp)₂Me(OMe), with hexyne as the inhibitor, on Cu(111) and on SiO₂", "precursor": "Hf(MeCp)₂Me(OMe) [methoxo(methyl)bis(methylcyclopentadienyl)hafnium]", "inhibitor": "hexyne [3-hexyne]", "co-reactant": "H₂O [water]", "series": ["Selective deposition: each precursor, after hexyne [3-hexyne], on two surfaces. The first is bare Cu(111), and the second is amorphous SiO₂ with 4.1 OH per nm²", "Selective deposition: Hf(MeCp)₂Me(OMe) [methoxo(methyl)bis(methylcyclopentadienyl)hafnium], after each inhibitor, on two surfaces. The first is bare Cu(111), and the second is amorphous SiO₂ with 4.1 OH per nm²"], "method": "Plane-wave PAW DFT, on periodic slabs. Learned potentials quenched any glass and proposed the poses and paths, and r²SCAN+rVV10 refined the lowest, so it gives the structures, bond lengths and charges. The other functionals' energies are single points on those structures, with hybrids only where the slab has a gap. A lower pose or path may exist, and only a few sorts of first reaction were searched. On a layer those were up to three sorts at what is left of the surface, and one attack on the inhibitor.", "known_errors": "Such calculations failed our test of whether they predict a measured selectivity. A kinetic rule, which we fixed beforehand, turned their energies into a call of growth on one surface, on the other, or with no selectivity. It was right for 22 of 50 published cases (44%), where always saying “no selectivity” is right for 25. Of the 25 selective cases it got 6 and had 3 backwards, and it called 9 of the other 25 selective. Where all the functionals agreed it was right for 19 of 38. On 24 further cases it got 11, as does that same guess. This tests the slabs, the energies and that rule together, and says nothing of any one energy's accuracy. The simpler comparisons of rates that are given here weren't tested themselves, and neither they nor the methods' agreement should be read as a forecast of whether or where a film grows. Each surface is one small, ideal patch, which is taken to stay as it is. A rate is that of the most reactive site that was found, however scarce, so a face with few such sites can seem as reactive as one with many. Steps, grain boundaries, dirt, later reactions, the precursor's decomposition in the gas and the growth of nuclei are left out, so a ratio of first steps' rates isn't a film's selectivity. This method's transition states missed our check against measurements: r²SCAN+rVV10 put 18 of 19, mostly of small molecules on silicon and metals, lower against the gas than experiments do, and was off by 0.38 eV on average (76% of their mean size, or 3.7 decades in a rate at 250 °C), and rev-vdW-DF2 by 0.30 eV (59%). A second check judged r²SCAN+rVV10's mean errors by pass marks that we fixed beforehand. Its measurements are mostly of small molecules, and its desorptions mostly of weakly bound ones, near 200 K. The 55 free-energy barriers to desorption from metals were 22% off, mostly too high, which passes, but is no better than guessing one value for all (rev-vdW-DF2 was 30% off, mostly too low, and misses). Without Au and Ag r²SCAN+rVV10's error is 32%, which would miss. The 31 on bare oxides and graphite were 18% off, which passes (rev-vdW-DF2 was 29% off, and misses). The 20 prefactors of desorption were 1.5 decades off, mostly too high, which only just passes, but is no better than guessing one value for all. The 16 free-energy barriers to a first reaction on metals were 26% off, mostly too low, which misses (rev-vdW-DF2 was 26% off, mostly too low, and misses). The 14 free-energy barriers to a layer's decomposition on metals were 51% off, mostly too high, which misses, and is no better than guessing one value for all (rev-vdW-DF2 was 50% off, and misses). The worst was four times too high, in a perfect layer that left its fragments no free site, and 3 more layers gave no value. The 10 chances that a precursor reacts at a collision were 4.2 decades off, too high in 8, which misses, and is no better than guessing one value for all (rev-vdW-DF2 was 4.0 decades off, too high in 8, and misses). About half of those references are our estimates from the dose that saturates a face, whereas the calculation is for its best site. The 12 chances that H₂ or CH₄ reacts at a collision with a metal were 1.6 decades off, too high in 12, which passes (rev-vdW-DF2 was 1.0 decades off, too high in 10, and passes). The 43 full layers' densities were 27% off, which misses. On metals the outcome was right for 42 of 43 molecules that react on heating, and 18 of 27 that leave whole, which misses. Another 5 of its slowest cases hadn't ended. No rate was checked for a precursor of Mo, Ru or Hf, on a native oxide, or for any precursor on a layer. The SiO₂ slab isn't in its lowest form. The values here count from the slab as it was prepared, unless they say otherwise.", "definitions": "Energies are electronic ones, in eV, with no zero-point term. A binding energy, a top and a reaction energy count from the surface and the molecule apart, and are negative where they lie lower. A reaction's top is its highest saddle, or what stands in for one, and its products may lie higher still. Its barrier is that top above the whole molecule's bound state, as it's given. No barrier was searched between that state and the gas or a path's start, so the desorption barrier is taken as the binding's size. A reaction's values are those of the site where its path was followed, and its product may lie lower at another. A table of the fastest reaction's rates takes each method's own fastest at each temperature. But on a layer each reaction's way in from the gas was followed too, and gives the top where it's the harder step. A layer's loss counts from the intact layer, with any co-reactant apart. It's that of one of the better-held molecules, so a weaker one may go sooner, and the last ones later. A method that has no value for it is given r²SCAN+rVV10's in the fates. Those and the uptakes are a freshly dosed layer's, before any co-reactant. A star marks what is bound to the surface, and ·H a molecule or ligand that has taken up a hydrogen.", "rates": {"about": "Rates are by transition-state theory, from each named method's energies on r²SCAN+rVV10's structures, with a value for each temperature. The spread is the range of the methods' logarithms. rev-vdW-DF2 and optB88-vdW are close kin, so their agreement shows little. Gases are ideal, with their translation, rigid rotation, symmetry number and spin. Calculated vibrations are r²SCAN+rVV10's harmonic ones, of the whole molecule and of the surface's light atoms that it engages. A small imaginary one counts as real, and any under 50 cm⁻¹ is raised to that. Estimated vibrations come from a rule of ours, which turns a gas's rigid motions into soft vibrations and is fitted to calculated ones, so their prefactors are only typical ones. On 919 calculated states, most of them outside that fit, it misses the free energy's thermal part by 12% on average (about 13-fold in a rate at 280 °C), and by far more with bulky ligands, so it's shifted to match a like calculated state where there is one. For a bulky precursor that is bonded or reacting on an insulator's layer, that shift instead comes from fits of ours to how tightly its structure is held, made on about 4,000 calculated states. With each face left out in turn, they miss those states' thermal part by 5% on average (about threefold in a rate at 250 °C). They're less sure in the most crowded states, and at a top that is no saddle. On a conductor's layer the same fits are used, and are less sure, since they were made on insulators. They're corrected there by half of their mean miss on the clean face, for that precursor or else for others. Every site is taken to cover 0.2 nm², to match the calculated one, to ignore its neighbours and to trap each molecule that strikes it while it's empty. Desorption follows from that by detailed balance. “At once” marks a constant over kT/h, about 10¹³ s⁻¹, where this theory fails and no spread is given. A reaction's rate is how fast an unreacted site is converted for good, if that were its only reaction. A product can fall back until its by-product leaves, or until a further step uses it up, which is assumed to take a second. Only the time that a site spends unreacted is counted, so a rate can exceed that step's. A layer's group that leaves as a molecule counts as lost only once it's in the gas. An H atom that splits off an arriving molecule on a metal is assumed not to return. The rate includes the wait for a molecule, so it can't exceed the collisions, and methods that all reach that limit may still differ on the barrier. Tunnelling, other conformers and a weakly bound molecule's free gliding are left out, so the spread isn't the whole error. These are single steps on an ideal face, and not rates of growth.", "celsius": [150, 250, 350], "pressures_Pa": {"precursor": 10, "inhibitor": 100, "co-reactant": 100}}, "surfaces": {"Cu(111)": {"is": "bare Cu(111)", "work_function_eV": {"r²SCAN+rVV10": 4.94}}, "SiO₂": {"is": "amorphous SiO₂ with 4.1 OH per nm²", "note": "This is one patch of 1.5 nm² of one glass, whose sites differ from each other and from other patches'. It has strained small rings, and hollows about 5 Å deep.", "its_form_here": "These are the values of another form of the surface, 0.02 eV below the prepared one in r²SCAN+rVV10, to which it relaxed once a molecule was taken off.", "slab's_band_edges_from_the_vacuum_eV": {"r²SCAN+rVV10": {"highest_filled": -7.93, "lowest_empty": -1.73}, "HSE06-D3(BJ)": {"highest_filled": -8.87, "lowest_empty": -1.54}}}}, "precursor_on_the_clean_surfaces": {"Cu(111)": {"cell": "1.48 nm², 108 atoms before the gas, 3×3 k-points and 540 eV", "whole_molecule": {"shortest_distances_Å": {"its H to the face's Cu": 1.98}, "bader_charge_of_the_bound_molecule_e": 0.03, "binding_energy_eV": {"r²SCAN+rVV10": -1.19, "rev-vdW-DF2": -0.87, "optB88-vdW": -1.08, "spread": "0.32 eV (27%)"}, "vibrations": "calculated", "desorption": {"log10_prefactor_per_second_at_250_C": 18.1, "log10_rate_constant_per_second": {"r²SCAN+rVV10": [4.6, 7.2, 9.0], "rev-vdW-DF2": [8.3, 10.2, 11.5], "optB88-vdW": [5.9, 8.3, 9.8], "spread": [3.7, 3.0, 2.5]}}}, "fastest_reaction_by_r²SCAN+rVV10_at_250_C": {"equation": "Hf(MeCp)₂Me(OMe) → C₁₄H₁₉HfO* + H*, by C–H scission", "doubts": ["Some of these results are doubtful; see the notes after them."], "sort": "scission of one of its C–H bonds", "lengths_at_its_top_Å": {"C–H, parting": 1.7}, "bader_charge_of_the_gas's_atoms_at_its_end_e": -0.62, "barrier_eV": {"r²SCAN+rVV10": 1.13, "rev-vdW-DF2": 1.34, "optB88-vdW": 1.42, "spread": "0.29 eV (26%)"}, "reaction_energy_eV": {"r²SCAN+rVV10": -1.23, "rev-vdW-DF2": -0.53, "optB88-vdW": -0.6, "spread": "0.70 eV (57%)"}, "vibrations": "calculated", "log10_prefactor_per_second_at_250_C": 10.9, "notes_on_the_results": {"doubts": ["By r²SCAN+rVV10 at 250 °C its H could return within a second, so its rate holds only if that H is carried off.", "Its reaction energy is that of a lower form of the product, to which no way was calculated."]}}, "log10_rate_of_the_fastest_reaction_per_site_per_second": {"r²SCAN+rVV10": [-1.3, -1.9, -2.1], "rev-vdW-DF2": [-7.6, -6.8, -6.2], "optB88-vdW": [-6.1, -5.6, -5.2], "spread": [6.3, 4.9, 4.1]}, "other_reactions": [{"equation": "Hf(MeCp)₂Me(OMe) → Hf(MeCp)₂(OMe)* + Me*", "doubts": ["Some of these results are doubtful; see the notes after them."], "r²SCAN+rVV10": {"reaction_energy_eV": -1.2}, "notes_on_the_results": {"doubts": ["Its top is a constrained structure, and no saddle.", "At 250 °C its product mostly falls back."]}}]}, "SiO₂": {"cell": "1.45 nm², 101 atoms before the gas, 1×1 k-points and 540 eV", "whole_molecule": {"shortest_distances_Å": {"its O to the face's H": 1.56}, "its_most_stretched_bond": "Hf–O, by 4%", "bader_charge_of_the_bound_molecule_e": 0.09, "binding_energy_eV": {"r²SCAN+rVV10": -1.55, "rev-vdW-DF2": -1.45, "optB88-vdW": -1.84, "HSE06-D3(BJ)": -1.7, "ωB97M-V": -1.61, "spread": "0.39 eV (25%)"}, "vibrations": "calculated", "desorption": {"log10_prefactor_per_second_at_250_C": 20.0, "log10_rate_constant_per_second": {"r²SCAN+rVV10": [2.6, 6.0, 8.2], "rev-vdW-DF2": [3.8, 6.9, 9.0], "optB88-vdW": [-0.9, 3.1, 5.8], "HSE06-D3(BJ)": [0.8, 4.5, 6.9], "ωB97M-V": [1.9, 5.4, 7.7], "spread": [4.7, 3.8, 3.2]}}}, "fastest_reaction_by_r²SCAN+rVV10_at_250_C": {"equation": "O–H* + Hf(MeCp)₂Me(OMe) → O–Hf(MeCp)₂(OMe)* + CH₄", "doubts": ["Some of these results are doubtful; see the notes after them."], "sort": "exchange of its Me with the face's O–H", "lengths_at_its_top_Å": {"O–H, parting": 1.29, "Hf–C, parting": 2.41, "H–C, forming": 1.38, "Hf–O, forming": 3.57}, "barrier_eV": {"r²SCAN+rVV10": 0.81, "rev-vdW-DF2": 0.73, "optB88-vdW": 0.78, "HSE06-D3(BJ)": 0.91, "ωB97M-V": 1.0, "spread": "0.27 eV (33%)"}, "reaction_energy_with_the_by_product_in_the_gas_eV": {"r²SCAN+rVV10": -2.88, "rev-vdW-DF2": -2.74, "optB88-vdW": -3.15, "HSE06-D3(BJ)": -2.94, "ωB97M-V": -2.95, "spread": "0.41 eV (14%)"}, "desorption_barrier_of_the_by_product_eV": "The products lie under 0.1 eV higher apart than where the path ended, which may be a strained state.", "vibrations": "calculated and estimated", "log10_prefactor_per_second_at_250_C": 12.4, "notes_on_the_results": {"doubts": ["Another proposed path, which might be lower, came to nothing in DFT."]}}, "log10_rate_of_the_fastest_reaction_per_site_per_second": {"r²SCAN+rVV10": [3.4, 3.3, 2.2], "rev-vdW-DF2": [3.9, 3.1, 2.1], "optB88-vdW": [3.7, 4.1, 4.0], "HSE06-D3(BJ)": [2.4, 3.6, 2.7], "ωB97M-V": [2.5, 2.9, 1.7], "spread": [1.5, 1.2, 2.3]}, "other_reactions": [{"equation": "O–H* + Hf(MeCp)₂Me(OMe) → O–Hf(MeCp)₂Me* + MeOH", "r²SCAN+rVV10": {"reaction_energy_with_the_by_product_in_the_gas_eV": -1.07}}]}}, "inhibitor_on_the_clean_surfaces": {"Cu(111)": {"cell": "0.88 nm², 64 atoms before the gas, 4×4 k-points and 510 eV", "whole_molecule": {"shortest_distances_Å": {"its C to the face's Cu": 2.06}, "its_most_stretched_bond": "C–C, by 14%", "bader_charge_of_the_bound_molecule_e": -0.64, "binding_energy_eV": {"r²SCAN+rVV10": -1.9, "rev-vdW-DF2": -1.41, "optB88-vdW": -1.36, "spread": "0.54 eV (28%)"}, "vibrations": "calculated", "desorption": {"log10_prefactor_per_second_at_250_C": 18.7, "log10_rate_constant_per_second": {"r²SCAN+rVV10": [-3.5, 0.7, 3.6], "rev-vdW-DF2": [2.3, 5.4, 7.5], "optB88-vdW": [3.0, 6.0, 8.0], "spread": [6.5, 5.3, 4.4]}}}, "fastest_reaction_by_r²SCAN+rVV10_at_250_C": {"equation": "hexyne → C₆H₉* + H*, by C–H scission", "doubts": ["Some of these results are doubtful; see the notes after them."], "sort": "scission of one of its C–H bonds", "lengths_at_its_top_Å": {"C–H, parting": 1.68}, "bader_charge_of_the_gas's_atoms_at_its_end_e": -0.85, "barrier_eV": {"r²SCAN+rVV10": 1.2, "rev-vdW-DF2": 1.21, "optB88-vdW": 1.3, "spread": "0.10 eV (8%)"}, "top_eV": {"r²SCAN+rVV10": -0.71, "rev-vdW-DF2": -0.2, "optB88-vdW": -0.06, "spread": "0.65 eV (92%)"}, "reaction_energy_eV": {"r²SCAN+rVV10": -1.31, "rev-vdW-DF2": -0.74, "optB88-vdW": -0.63, "spread": "0.68 eV (52%)"}, "vibrations": "calculated", "log10_prefactor_per_second_at_250_C": 13.7, "notes_on_the_results": {"doubts": ["By r²SCAN+rVV10 at 250 °C its H could return within a second, so its rate holds only if that H is carried off.", "Its reaction energy is that of a lower form of the product, to which no way was calculated."]}}, "log10_rate_of_the_fastest_reaction_per_site_per_second": {"r²SCAN+rVV10": [1.2, 3.6, 5.0], "rev-vdW-DF2": [1.0, 3.1, 2.9], "optB88-vdW": [0.0, 1.9, 1.7], "spread": [1.2, 1.7, 3.3]}}}, "inhibitor_layers": {"Cu(111)": {"form": "a layer of C₆H₉ from hexyne, held by C–Cu bonds (hexyne → C₆H₉* + ½ H₂)", "molecules_in_the_cell": 4, "molecules_per_nm2": 2.7, "height_Å": 4.5, "bonds_to_the_face": {"C–Cu": {"for_each_molecule": 7.0, "mean_Å": 2.12}}, "share_of_the_face_hidden_from_above": 0.88, "widest_opening_from_above_Å": 2.2, "widest_opening_with_one_missing_Å": 3.4, "energy_of_adding_the_first_eV": {"r²SCAN+rVV10": -0.95, "rev-vdW-DF2": -0.55, "optB88-vdW": -0.5, "spread": "0.45 eV (47%)"}, "loss_by_H₂O": {"equation": "C₆H₉* + H₂O → hexyne + OH*", "doubts": ["Some of these results are doubtful; see the notes after them."], "top_eV": {"r²SCAN+rVV10": 0.21, "rev-vdW-DF2": 0.33, "optB88-vdW": 0.29, "spread": "0.12 eV (57%)"}, "reaction_energy_with_the_by_product_in_the_gas_eV": {"r²SCAN+rVV10": 0.67, "rev-vdW-DF2": 0.56, "optB88-vdW": 0.51, "spread": "0.16 eV (24%)"}, "vibrations": "calculated", "log10_rate_per_molecule_per_second": {"r²SCAN+rVV10": [-1.1, -0.1, 0.2], "rev-vdW-DF2": [-1.7, -1.1, -0.7], "optB88-vdW": [-1.3, -0.7, -0.4], "spread": [0.6, 1.0, 0.9]}, "notes_on_the_results": {"doubts": ["A stretch of its way has no located saddle, and a higher one may lie there.", "The layer is crowded, in that its weakest molecule gains 0.4 eV less than a lone one in r²SCAN+rVV10. Any one molecule's loss can relieve that, so a fast loss may only thin the layer."]}}}, "SiO₂": {"form": "a layer of C₆H₁₁ from hexyne, held by C–O bonds, in place of some of the face's H (hexyne + H* → C₆H₁₁*)", "doubts": ["Some of these results are doubtful; see the notes after them."], "molecules_in_the_cell": 5, "molecules_per_nm2": 3.4, "height_Å": 4.4, "bonds_to_the_face": {"C–O": {"for_each_molecule": 1.0, "mean_Å": 1.39}}, "share_of_the_face_hidden_from_above": 0.94, "widest_opening_from_above_Å": 1.2, "widest_opening_with_one_missing_Å": 4.1, "face's_protons_left_in_the_cell": {"O–H": 1}, "energy_of_adding_the_first_eV": {"r²SCAN+rVV10": -1.68, "rev-vdW-DF2": -1.61, "optB88-vdW": -1.79, "HSE06-D3(BJ)": -1.78, "ωB97M-V": -1.64, "spread": "0.18 eV (11%)"}, "notes_on_the_results": {"doubts": ["By r²SCAN+rVV10 this form wouldn't be taken up in 100 s at 100 Pa and then stay for a second, between 100 and 300 °C, so the layer may not form.", "The layer with a hole lies 0.3 eV above the best packing of as many molecules, and one of its face's atoms is 1.6 Å from its place on the clean face. So the hole may be more reactive than a site that was never filled."]}}}, "precursor_on_a_full_layer": {"Cu(111)": {"note": "These take the layer as given, though r²SCAN+rVV10 doesn't show it to stay at 150 °C.", "cell": "1.48 nm², with 168 atoms in the slab and its layer, 2×2 k-points and a cutoff of 540 eV", "not_searched": ["No attack on the inhibitor was searched, since none of the usual sorts suits it and this precursor.", "The clean face's reaction Hf(MeCp)₂Me(OMe) → C₁₄H₁₉HfO* + H*, by C–H scission wasn't searched here."], "whole_molecule": {"shortest_distances_Å": {"its H to an inhibitor's H": 2.23}, "height_of_its_Hf_above_the_undisturbed_layer's_highest_heavy_atom_Å": 3.0, "bader_charge_of_the_bound_molecule_e": 0.0, "binding_energy_eV": {"r²SCAN+rVV10": -0.72, "rev-vdW-DF2": -0.62, "optB88-vdW": -0.91, "spread": "0.29 eV (40%)"}, "vibrations": "estimated", "desorption": {"log10_prefactor_per_second_at_250_C": 18.8, "log10_rate_constant_per_second": {"r²SCAN+rVV10": [11.5, 12.9, "at once"], "rev-vdW-DF2": [12.7, "at once", "at once"], "optB88-vdW": [9.3, 11.1, 12.3], "spread": [3.4, null, null]}}}, "fastest_reaction_by_r²SCAN+rVV10_at_250_C": {"equation": "Hf(MeCp)₂Me(OMe) → Hf(MeCp)₂(OMe)* + Me*", "doubts": ["Some of these results are doubtful; see the notes after them."], "sort": "scission of its Hf–Me bond", "lengths_at_its_top_Å": {"Hf–C, parting": 3.44}, "reaction_energy_eV": {"r²SCAN+rVV10": 0.7, "rev-vdW-DF2": 0.93, "optB88-vdW": 0.71, "spread": "0.23 eV (33%)"}, "vibrations": "estimated", "log10_prefactor_per_second_at_250_C": 11.4, "notes_on_the_results": {"doubts": ["Its saddle wasn't followed down to the reactants and the products.", "Its product has a HfC₁₃H₁₇O with no bond to the face or the layer. Whether that would stay wasn't calculated.", "The search moved inhibitors by up to 2.1 Å across the face, and the energies include that. No barrier to those moves was calculated, so the layer may block more than this shows."]}}}, "SiO₂": "It wasn't calculated, since this layer isn't shown to stay at any of these temperatures, by any of the methods."}, "precursor_on_a_layer_with_one_molecule_missing": {"Cu(111)": "Its search failed, or found no lasting reaction though the full layer's did, so no value is given.", "SiO₂": "It wasn't calculated, since this layer isn't shown to stay at any of these temperatures, by any of the methods."}, "comparison": {"about": "These are calculated steps on ideal slabs, and no forecast of whether or where a film grows, even where the methods agree. A rule that we built on such steps called 22 of 50 published cases of selective deposition rightly (44%), where always saying “no selectivity” gets 25. What follows comes from the same states as the rates above. The precursor's uptake is how often an empty site gains it for at least a second. Where the bound molecule stays that long, every collision is assumed to count, less any that a calculated saddle before that state turns back. Otherwise it's the collisions times the chance of its likeliest reaction that leaves its central atom there. It has a range where a product can fall back or carry that atom off, or where the whole molecule, if it ignored its neighbours, would fill most sites but leaves within a second, as the further step that uses that state up takes a second or no time. Where r²SCAN+rVV10 has a by-product leave within that second, its calculated exit is the further step, and gives no range. By our own criterion the inhibitor stays where a lone molecule takes the layer's form within 100 s at 100 Pa, and then can't return to the gas within a second. A form that loses an H to a metal, or an acidic one to a bare metallic nitride's N or a metal's adsorbed O (whose hop to the metal is assumed), stays instead unless it's over 0.2 eV uphill in free energy, with that H adsorbed or gone as H₂ at 0.1 Pa, and always where we lack the H's energy. The layer is then taken to be complete, unless heat removes one of its molecules, or takes one over the top of a scission on a metal (other than a β hydrogen's), within a second, which may only thin it, and the precursor then has no rate. Nor has it where a form that wouldn't last crosses such a top, or loses one of two fragments other than H, sooner than it returns to the gas. Otherwise, where no form stays the surface is taken to be clean, though a few molecules may still break there, and where only another form does, whose layer wasn't calculated, the precursor has no rate. A layer is full by our own cut-off on what a further molecule gains, and a missing molecule's site is as it was before the inhibitor came. Further bonds, cross-links and reactions of a molecule's leftover ligands are left out, and only a few sorts of loss were searched. A form that has given off a by-product is assumed not to return, though on a hydroxylated oxide it might, by taking a neighbouring OH's proton.", "the_inhibitor's_fate": {"Cu(111)": {"note": "These leave out its decomposition, which has no calculated rate.", "r²SCAN+rVV10": ["stays in another form", "stays unless it decomposes", "stays unless it decomposes"], "rev-vdW-DF2": ["stays but may not fill its layer", "stays but may not fill its layer", "stays only if its by-product can't return"], "optB88-vdW": ["stays but may not fill its layer", "stays only if its by-product can't return", "stays only if its by-product can't return"]}, "SiO₂": {"r²SCAN+rVV10": ["reacts too slowly to stay", "reacts too slowly to stay", "reacts too slowly to stay"], "rev-vdW-DF2": ["reacts too slowly to stay", "reacts too slowly to stay", "reacts too slowly to stay"], "optB88-vdW": ["reacts too slowly to stay", "reacts too slowly to stay", "reacts too slowly to stay"], "HSE06-D3(BJ)": ["reacts too slowly to stay", "reacts too slowly to stay", "reacts too slowly to stay"], "ωB97M-V": ["reacts too slowly to stay", "reacts too slowly to stay", "reacts too slowly to stay"]}}, "log10_of_the_precursor's_uptake_on_Cu(111)_over_that_on_SiO₂": {"without the inhibitor": {"r²SCAN+rVV10": ["-5.2 to 0.0", "-5.1 to -0.1", "-4.3 to 0.0"], "rev-vdW-DF2": ["-11.7 to -3.4", "-10.0 to -3.3", "-8.3 to -2.7"], "optB88-vdW": ["-10.3 to -2.1", "-9.7 to -3.1", "-9.2 to -3.6"], "spread": [6.5, 4.9, 4.9]}}, "at_250_C": {"the inhibitor": "By r²SCAN+rVV10, on Cu(111) the inhibitor stays unless it decomposes, and on SiO₂ it reacts too slowly to stay. On Cu(111) the layer's form lasts only if the H that it loses is carried off. On Cu(111) H₂O removes a better-held molecule of the layer in very roughly 10^0 s (C₆H₉* + H₂O → hexyne + OH*, +0.7 eV), which may only thin it, as it's crowded. What that leaves can differ from the calculated gap. On Cu(111) no rate is given for the layer's loss by heat.", "without the inhibitor": "By r²SCAN+rVV10, on Cu(111) the precursor is taken up by reacting (Hf(MeCp)₂Me(OMe) → C₁₄H₁₉HfO* + H*, by C–H scission), at about 10^-2 s⁻¹, or at very roughly 10^3 s⁻¹ if the product of another path (Hf(MeCp)₂Me(OMe) → Hf(MeCp)₂(OMe)* + Me*), which can fall back, is used up at once. On Cu(111) that holds only if the H that it loses doesn't return. On SiO₂ the precursor is taken up by reacting (O–H* + Hf(MeCp)₂Me(OMe) → O–Hf(MeCp)₂(OMe)* + CH₄), at about 10^3 s⁻¹. Its calculated uptake is left undecided between the two by r²SCAN+rVV10, but at least tenfold faster on SiO₂ by rev-vdW-DF2 and optB88-vdW."}}, "run_times": {"about": "Measured hours of all the calculations that this pair draws on, most of which other records share. A card is a GPU.", "programs": ["dft", "dft", "PET-MAD-S 1.6.0", "dft-python", "simple-dftd3 1.7"], "r²SCAN+rVV10": {"core_hours": 2426.87}, "rev-vdW-DF2": {"core_hours": 174.15}, "optB88-vdW": {"core_hours": 152.97}, "HSE06-D3(BJ)": {"core_hours": 0.26, "card_hours": 0.14}, "ωB97M-V": {"core_hours": 0.91, "card_hours": 0.28}, "searches, and other runs": {"core_hours": 503.87, "card_hours": 0.23}}}